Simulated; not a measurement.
{"formula": "Pr3Au3Bi4", "space_group": "I-43d", "property": "phonon spectrum", "method": {"name": "harmonic phonons by finite displacements in r²SCAN+rVV10", "program": "Our DFT code for the forces and phonopy 4.13 for the interpolation, with our own scripts for the force constants and sums", "known_error": "In our tests of r²SCAN on insulators without moments, the highest optical frequency at Γ, without any longitudinal shift, was typically 1.3% from the measured one (91 crystals) and the entropy at 298 K 1.2% (62), with nine in ten within about 6 and 4%, but one soft polar mode was 30% too low."}, "notes": ["The force constants are from frozen waves at 3 distinct wavevectors, on a superlattice that is at least 17 Å across.", "The LO–TO splitting is from Born charges and ε∞ found by perturbation theory in our DFT code with r²SCAN.", "The sums over the modes are given whether or not the crystal survives to each temperature, and leave out anharmonicity and thermal expansion.", "The sums also lack the part of the 4f electrons that are held in the core.", "An instability between the calculated wavevectors could be missed, as could a weak one to a uniform strain.", "The Debye temperature is that of a Debye spectrum with the same mean frequency, and can lie far from the usual one, which rests on the sound waves.", "The dispersion's lines are in the reciprocal axes of the conventional cell, and run from Γ up to the wave that doubles the primitive cell. A point with * is interpolated, which is least sure for the lowest branches, and can make a real mode imaginary. At ζ = 0 the longitudinal modes have their shift for that direction.", "The vibrations are calculated without spin–orbit coupling, which can shift them with such heavy atoms.", "Our tests of these vibrations against measurement had no crystal with a partly filled 4f shell in the core.", "The remaining notes are on the crystal's structure and ground state.", "Pr is calculated as trivalent, with its 4f electrons held in the core, so their moment and levels are left out. Its PAW file is pslibrary's, regenerated with an added f projector that was set by agreement with VASP.", "The ground state leaves out spin–orbit coupling, which may narrow or close its gap.", "Without spin–orbit coupling, the gap in r²SCAN+rVV10 of a compound of Pb, Bi or Po can be far wider than the real one, as it is in PbTe and Bi₂Te₃."], "caution": "The crystal's structure or ground state is in some doubt; see the notes after the results.", "structure": {"cell": {"a": 10.26}, "sites": [["Pr", "12a", 0.375, 0, 0.25], ["Au", "12b", 0.875, 0, 0.25], ["Bi", "16c", 0.0881, 0.0881, 0.0881]], "relaxed_in": "r²SCAN+rVV10", "starting_structure": "a calculated one from the Materials Project"}, "values": {"has_imaginary_modes": false, "highest_frequency_cm-1": 140, "optical_frequencies_at_gamma_cm-1": [46, 46, 46, 46, 46, 46, 51, 51, 51, 51, 59, 59, 60, 60, 60, 73, 74, 74, 74, 78, 78, 87, 87, 87, 91, 91, 91, 93, 93, 93, 105, 105, 105, 107, 107, 107, 108, 110, 110, 112, 112, 112, 119, 120, 120, 120, 120, 120, 120, 122, 122, 122, 137, 137, 137, 138, 138], "frequencies_at_zone_boundary_cm-1": {"N": [35, 35, 38, 38, 46, 46, 49, 49, 53, 53, 56, 56, 57, 57, 59, 59, 61, 61, 73, 73, 74, 74, 80, 80, 81, 81, 84, 84, 90, 90, 90, 90, 95, 95, 100, 100, 101, 101, 106, 106, 111, 111, 114, 114, 117, 117, 119, 119, 121, 121, 123, 123, 124, 124, 131, 131, 137, 137, 139, 139], "H": [43, 43, 43, 43, 50, 50, 50, 50, 50, 50, 54, 54, 65, 65, 65, 65, 65, 65, 67, 67, 79, 79, 79, 79, 79, 79, 87, 87, 87, 87, 93, 93, 93, 93, 93, 93, 102, 102, 102, 102, 102, 102, 117, 117, 117, 117, 117, 117, 120, 120, 120, 120, 121, 121, 138, 138, 138, 138, 138, 138]}, "dispersion_cm-1": {"(ζ, 0, 0)": {"ζ = 0": [0, 0, 0, 46, 46, 46, 46, 46, 47, 51, 51, 51, 52, 59, 59, 60, 60, 60, 73, 74, 74, 74, 78, 78, 87, 87, 87, 91, 91, 91, 93, 93, 94, 105, 105, 105, 107, 107, 107, 108, 110, 110, 112, 112, 119, 119, 120, 120, 120, 120, 120, 120, 122, 122, 122, 137, 137, 137, 138, 138], "ζ = 1/2*": [28, 28, 44, 44, 47, 47, 47, 49, 50, 53, 54, 55, 55, 58, 59, 59, 59, 61, 73, 73, 73, 76, 80, 83, 83, 83, 85, 85, 86, 87, 92, 92, 94, 98, 98, 102, 103, 104, 105, 105, 110, 110, 112, 115, 115, 118, 119, 120, 120, 121, 121, 121, 122, 122, 128, 137, 137, 137, 137, 140], "ζ = 1": [43, 43, 43, 43, 50, 50, 50, 50, 50, 50, 54, 54, 65, 65, 65, 65, 65, 65, 67, 67, 79, 79, 79, 79, 79, 79, 87, 87, 87, 87, 93, 93, 93, 93, 93, 93, 102, 102, 102, 102, 102, 102, 117, 117, 117, 117, 117, 117, 120, 120, 120, 120, 121, 121, 138, 138, 138, 138, 138, 138]}, "(ζ, ζ, 0)": {"ζ = 0": [0, 0, 0, 46, 46, 46, 46, 46, 47, 51, 51, 51, 52, 59, 59, 60, 60, 60, 73, 74, 74, 74, 78, 78, 87, 87, 87, 91, 91, 91, 93, 93, 94, 105, 105, 105, 107, 107, 107, 108, 110, 110, 112, 112, 119, 119, 120, 120, 120, 120, 120, 120, 122, 122, 122, 137, 137, 137, 138, 138], "ζ = 1/4*": [20, 21, 37, 44, 45, 45, 46, 48, 48, 52, 53, 54, 55, 57, 58, 59, 59, 60, 73, 74, 74, 75, 79, 80, 84, 85, 85, 87, 87, 88, 93, 94, 96, 101, 101, 102, 104, 106, 106, 107, 110, 111, 113, 113, 116, 118, 119, 119, 120, 120, 121, 122, 123, 123, 125, 136, 137, 137, 139, 139], "ζ = 1/2": [35, 35, 38, 38, 46, 46, 49, 49, 53, 53, 56, 56, 57, 57, 59, 59, 61, 61, 73, 73, 74, 74, 80, 80, 81, 81, 84, 84, 90, 90, 90, 90, 95, 95, 100, 100, 101, 101, 106, 106, 111, 111, 114, 114, 117, 117, 119, 119, 121, 121, 123, 123, 124, 124, 131, 131, 137, 137, 139, 139]}, "(ζ, ζ, ζ)": {"ζ = 0": [0, 0, 0, 46, 46, 46, 46, 46, 47, 51, 51, 51, 52, 59, 59, 60, 60, 60, 73, 74, 74, 74, 78, 78, 87, 87, 87, 91, 91, 91, 93, 93, 94, 105, 105, 105, 107, 107, 107, 108, 110, 110, 112, 112, 119, 119, 120, 120, 120, 120, 120, 120, 122, 122, 122, 137, 137, 137, 138, 138], "ζ = 1/2*": [39, 39, 41, 41, 41, 41, 45, 45, 54, 54, 54, 54, 58, 58, 60, 60, 60, 60, 77, 77, 78, 78, 78, 78, 82, 82, 82, 82, 90, 90, 94, 94, 97, 97, 97, 97, 99, 99, 99, 99, 113, 113, 116, 116, 116, 116, 116, 116, 123, 123, 123, 123, 124, 124, 134, 134, 134, 134, 140, 140], "ζ = 1": [43, 43, 43, 43, 50, 50, 50, 50, 50, 50, 54, 54, 65, 65, 65, 65, 65, 65, 67, 67, 79, 79, 79, 79, 79, 79, 87, 87, 87, 87, 93, 93, 93, 93, 93, 93, 102, 102, 102, 102, 102, 102, 117, 117, 117, 117, 117, 117, 120, 120, 120, 120, 121, 121, 138, 138, 138, 138, 138, 138]}}, "density_of_states": {"bin_width_cm-1": 10, "percent_of_modes": [0, 0, 1, 3, 9, 13, 3, 9, 11, 10, 7, 13, 10, 9, 0]}, "mean_frequency_cm-1": 89, "mean_frequency_by_element_cm-1": {"Pr": 97, "Au": 83, "Bi": 87}, "debye_temperature_of_the_mean_frequency_K": 170, "widest_gap_cm-1": 0, "zero_point_energy_meV_per_atom": 16.5, "vibrational_free_energy_meV_per_atom": {"50 K": 15, "100 K": 6, "200 K": -26, "298 K": -70, "600 K": -251, "1000 K": -551}, "vibrational_entropy_J_per_K_mol_atoms": {"50 K": 9.5, "100 K": 22.4, "200 K": 38.4, "298 K": 48.1, "600 K": 65.4, "1000 K": 78.1}, "isochoric_heat_capacity_J_per_K_mol_atoms": {"50 K": 15.0, "100 K": 21.6, "200 K": 24.0, "298 K": 24.5, "600 K": 24.8, "1000 K": 24.9}, "isochoric_specific_heat_at_298_K_J_per_g_K": 0.133, "mean_on_site_force_constant_N_per_m": {"Pr": 84, "Au": 94, "Bi": 103}, "rms_displacement_along_one_axis_at_298_K_Å": {"Pr": 0.092, "Au": 0.1, "Bi": 0.087}, "rms_displacement_along_one_axis_at_0_K_Å": {"Pr": 0.037, "Au": 0.036, "Bi": 0.033}}, "ground_state": {"method": "r²SCAN+rVV10", "program": "our DFT code", "energy_above_hull_meV_per_atom": 0, "magnetic_order_without_4f_moments": "none"}, "notes_on_the_results": {"notes": ["The optical frequencies at Γ are without the shift of the longitudinal modes, which takes none above the highest.", "The zone's boundary is listed only where a wave doubles the cell. The softest mode there has 40% of its kinetic energy on Au, 38% on Bi and 22% on Pr, and moves the atoms mostly across the wavevector. Au moves furthest.", "The spectrum has no gap wider than 6 cm⁻¹.", "The remaining notes are on the crystal's structure and ground state.", "A further run in VASP shows that spin–orbit coupling may open, close or invert a gap in the ground state."]}, "run_times": {"this_property": ["Our DFT code, r²SCAN+rVV10 single point (20 atoms, 128 k-points): 52 s on 4 vCPUs (AMD EPYC).", "Our DFT code, r²SCAN+rVV10 single point, 24 runs: from 51 s (20 atoms, 128 k-points) to 4.7 min (40 atoms, 4×4×4 k-mesh) on 16 vCPUs (AMD EPYC), summing to 66 min.", "Our DFT code, r²SCAN DFPT permittivity and Born charges with their ground state (20 atoms, 5×5×5 k-mesh, 10×10×10 k-mesh for the field's response in a reduced basis): 12 min on 16 vCPUs (AMD EPYC).", "phonopy, phonon spectrum and thermal properties from given force constants (20 atoms): 3 s on 4 vCPUs (Intel Xeon).", "phonopy, phonon density of states from given force constants (20 atoms): 2 s on 4 vCPUs (Intel Xeon).", "phonopy, phonon dispersion from given force constants (20 atoms): 2 s on 4 vCPUs (AMD EPYC).", "Together these used 21 vCPU-hours."]}}